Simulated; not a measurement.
{"formula": "SrAuSi3", "space_group": "I4mm", "property": "relaxed structure and ground state", "method": {"name": "LDA", "program": "dft", "in_general": "The crystal is relaxed with density functional theory in a plane-wave PAW code, using LDA, the local density approximation, with spin. DFT starts from a learned potential's guess (PET-MAD or PET-OMat) where that lies near the starting structure, and from the starting structure too where the guess goes far. A few collinear magnetic orders are tried wherever a moment survives, and the relaxation keeps the starting symmetry unless such an order lowers it. All this is at 0 K, for perfectly ordered crystals, without zero-point energy, spin–orbit coupling, a Hubbard U or long-range dispersion forces.", "caveats": ["Its PAW files were made for PBE, and in tests two programs' LDA formation energies typically differed by 0.01 eV per atom, and by 0.02 in oxides."]}, "values": {"volume_Å3_per_atom": 18.57, "density_g_per_cm3": 6.6, "formation_energy_eV_per_atom": -0.477, "band_gap_eV": 0.0, "magnetic_order": "none"}, "structure": {"cell": {"a": 4.361, "c": 9.767}, "sites": [["Sr", "2a", 0, 0, 0], ["Au", "2a", 0, 0, 0.3648], ["Si", "2a", 0, 0, 0.6174], ["Si", "4b", 0, 0.5, 0.2419]], "relaxed_in": "LDA", "starting_structure": "a calculated one from the Materials Project", "before_relaxation": {"space_group": "I4mm", "cell": {"a": 4.428, "c": 9.91}, "sites": [["Sr", "2a", 0, 0, 0], ["Au", "2a", 0, 0, 0.3658], ["Si", "2a", 0, 0, 0.6205], ["Si", "4b", 0, 0.5, 0.2432]]}}, "notes_on_the_results": {"notes": ["Relaxed SrAuSi₃: space group I4mm, 5 atoms in the primitive cell, 18.57 Å³ per atom, 6.60 g/cm³", "Neighbours: Sr has 12 Si (4 at 3.22, 4 at 3.29 and 4 at 3.33 Å) and 4 Au at 3.35 Å [1 more Si at 3.74 Å]. Au has 5 Si (1 at 2.47 and 4 at 2.49 Å) and 4 Sr at 3.35 Å. Si1 has 1 Au at 2.47 Å, 4 Si at 2.50 Å and 4 Sr at 3.29 Å [1 more Sr at 3.74 Å]. Si2 has 2 Au at 2.49 Å, 2 Si at 2.50 Å and 4 Sr (2 at 3.22 and 2 at 3.33 Å) [4 more Si at 3.08 Å].", "Formation energy: −0.477 eV per atom, from fcc Sr (space group Fm-3m), fcc Au (space group Fm-3m) and Si (space group Fd-3m).", "Magnetism: no moments survive from a start with parallel spins.", "Band gap (LDA): none, so it is a metal. The density of states at the Fermi level, averaged over about 0.1 eV, is 0.26 per eV per atom."]}, "run_times": {"this_calculation": ["LDA single point, 4 runs (5 atoms): from 5 s (400 k-points, light settings) to 8 s (972 k-points) on 4 vCPUs (AMD EPYC), summing to 26 s.", "LDA relaxation, 2 runs (5 atoms): 8 s (400 k-points, 5 steps) and 14 s (972 k-points, 4 steps) on 4 vCPUs (AMD EPYC).", "LDA single point with band energies (5 atoms, 512 k-points, bands at 210 k-points): 11 s on 4 vCPUs (AMD EPYC).", "Together these used 3.9 vCPU-minutes."]}}